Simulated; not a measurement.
{"series": "Permittivity and gap: rutile TiO₂ with 2 La for Ti and 1 O vacancy in 8 formula units, in the lowest arrangement found, as a (110) film under biaxial strain", "what_changes": "the strain", "about": "These values are gathered from the members' own records, and the series may have further members that aren't given here. A pair of members is compared in the methods that have both. The methods disagree on it if two put it in opposite orders, each by more than any stated margin, and it's otherwise too close to tell if one is within that margin. Signs are counted likewise. A percentage is null where the mean size is within the margin. Agreement between methods doesn't show that they're right.", "quantities": [{"quantity": "1000 over the static permittivity normal to the film", "methods_and_checks": ["DFT in VASP at 0 K, in small ordered cells, from structures that the learned potential PET-MAD proposed. Each functional has its own relaxations. A ferroelectric cell's permittivity is that of one frozen domain. So a dopant or strain that makes it more polar can lower it here, and yet raise it at room temperature, by bringing the Curie point nearer. No such permittivity has a check against measurements. Of the checks against measurements that bear on such cells, r²SCAN+rVV10 passed 1 and missed 4, as the members' records say. It missed the check of changes with doping and alloying. A doped cell is one arrangement in one shape of cell, either of which can decide the sign of a change. Undoped rutile TiO₂ is much too soft here. Its permittivity in r²SCAN+rVV10 is about 270 along a and 440 along c, against a measured 90 and 167 at room temperature, and 115 and 251 at 4 K (Samara and Peercy). So it probably turns polar too readily with strain or dopants. In PBEsol even the stress-free crystal distorts, by its vibration at (½, ½, ¼), which the real one doesn't."], "members": [{"member": "−2%", "note": "By formal charges, its ions' shifts give a polarisation in µC/cm² of 6.3 in r²SCAN+rVV10, 6.7 in PBEsol and 6.2 in the LDA. Its own record lists a doubt.", "r²SCAN+rVV10": 73.3, "PBEsol": 72.1, "LDA": 74.6}, {"member": "0%", "note": "By formal charges, its ions' shifts give a polarisation in µC/cm² of 8.8 in r²SCAN+rVV10, 6.2 in PBEsol and 7.9 in the LDA. Its own record lists a doubt.", "r²SCAN+rVV10": 72.0, "PBEsol": 72.1, "LDA": 74.4}, {"member": "+2%", "note": "By formal charges, its ions' shifts give a polarisation in µC/cm² of 11.4 in r²SCAN+rVV10, 9.1 in PBEsol and 10.2 in the LDA. Its own record lists a doubt.", "r²SCAN+rVV10": 71.4, "PBEsol": 71.6, "LDA": 74.0}], "agreement": {"margin": 0.7, "all methods": {"on_each_member's_sign": {"agree": 3, "disagree": 0}, "on_each_pair's_order": {"agree": 0, "disagree": 0, "too_close_to_tell": 3}}, "PBEsol against r²SCAN+rVV10": {"on_each_member's_sign": {"agree": 3, "disagree": 0}, "on_each_pair's_order": {"agree": 0, "disagree": 0, "too_close_to_tell": 3}, "mean_difference": -0.3, "mean_absolute_difference_as_percent_of_the_mean_size": 0.7, "mean_absolute_difference_in_changes_between_members_as_percent_of_their_mean_size": 73.7}, "LDA against r²SCAN+rVV10": {"on_each_member's_sign": {"agree": 3, "disagree": 0}, "on_each_pair's_order": {"agree": 0, "disagree": 0, "too_close_to_tell": 3}, "mean_difference": 2.1, "mean_absolute_difference_as_percent_of_the_mean_size": 2.9, "mean_absolute_difference_in_changes_between_members_as_percent_of_their_mean_size": 68.4}}}, {"quantity": "1000 over the mean static permittivity", "methods_and_checks": ["DFT in VASP at 0 K, in small ordered cells, from structures that the learned potential PET-MAD proposed. Each functional has its own relaxations. A ferroelectric cell's permittivity is that of one frozen domain. So a dopant or strain that makes it more polar can lower it here, and yet raise it at room temperature, by bringing the Curie point nearer. No such permittivity has a check against measurements. Of the checks against measurements that bear on such cells, r²SCAN+rVV10 passed 1 and missed 4, as the members' records say. It missed the check of changes with doping and alloying. A doped cell is one arrangement in one shape of cell, either of which can decide the sign of a change. Undoped rutile TiO₂ is much too soft here. Its permittivity in r²SCAN+rVV10 is about 270 along a and 440 along c, against a measured 90 and 167 at room temperature, and 115 and 251 at 4 K (Samara and Peercy). So it probably turns polar too readily with strain or dopants. In PBEsol even the stress-free crystal distorts, by its vibration at (½, ½, ¼), which the real one doesn't."], "members": [{"member": "−2%", "note": "By formal charges, its ions' shifts give a polarisation in µC/cm² of 6.3 in r²SCAN+rVV10, 6.7 in PBEsol and 6.2 in the LDA. Its own record lists a doubt.", "r²SCAN+rVV10": 43.2, "PBEsol": 40.5, "LDA": 42.3}, {"member": "0%", "note": "By formal charges, its ions' shifts give a polarisation in µC/cm² of 8.8 in r²SCAN+rVV10, 6.2 in PBEsol and 7.9 in the LDA. Its own record lists a doubt.", "r²SCAN+rVV10": 42.1, "PBEsol": 36.8, "LDA": 43.7}, {"member": "+2%", "note": "By formal charges, its ions' shifts give a polarisation in µC/cm² of 11.4 in r²SCAN+rVV10, 9.1 in PBEsol and 10.2 in the LDA. Its own record lists a doubt.", "r²SCAN+rVV10": 34.5, "PBEsol": 33.4, "LDA": 38.1}], "agreement": {"margin": 0.5, "all methods": {"on_each_member's_sign": {"agree": 3, "disagree": 0}, "on_each_pair's_order": {"agree": 2, "disagree": 1}}, "PBEsol against r²SCAN+rVV10": {"on_each_member's_sign": {"agree": 3, "disagree": 0}, "on_each_pair's_order": {"agree": 3, "disagree": 0}, "mean_difference": -3.03, "mean_absolute_difference_as_percent_of_the_mean_size": 7.6, "mean_absolute_difference_in_changes_between_members_as_percent_of_their_mean_size": 48.3}, "LDA against r²SCAN+rVV10": {"on_each_member's_sign": {"agree": 3, "disagree": 0}, "on_each_pair's_order": {"agree": 2, "disagree": 1}, "mean_difference": 1.43, "mean_absolute_difference_as_percent_of_the_mean_size": 5.1, "mean_absolute_difference_in_changes_between_members_as_percent_of_their_mean_size": 51.7}}}, {"quantity": "the permittivity between fields of ±1 MV/cm normal to the film", "methods_and_checks": ["DFT in VASP at 0 K, in small ordered cells, from structures that the learned potential PET-MAD proposed. Each functional has its own relaxations. Of the checks against measurements that bear on such cells, r²SCAN+rVV10 passed none and missed 1, as the members' records say. A doped cell is one arrangement in one shape of cell, either of which can decide the sign of a change."], "members": [{"member": "−2%", "note": "Its own record lists a doubt.", "r²SCAN+rVV10": 13.6, "PBEsol": 13.9, "LDA": 13.4}, {"member": "0%", "note": "Its own record lists a doubt.", "r²SCAN+rVV10": 13.9, "PBEsol": 13.9, "LDA": 13.4}, {"member": "+2%", "note": "Its own record lists a doubt.", "r²SCAN+rVV10": 14.0, "PBEsol": 14.0, "LDA": 13.5}], "agreement": {"margin": 0.4, "all methods": {"on_each_member's_sign": {"agree": 3, "disagree": 0}, "on_each_pair's_order": {"agree": 0, "disagree": 0, "too_close_to_tell": 3}}, "PBEsol against r²SCAN+rVV10": {"on_each_member's_sign": {"agree": 3, "disagree": 0}, "on_each_pair's_order": {"agree": 0, "disagree": 0, "too_close_to_tell": 3}, "mean_difference": 0.1, "mean_absolute_difference_as_percent_of_the_mean_size": 0.7, "mean_absolute_difference_in_changes_between_members_as_percent_of_their_mean_size": null}, "LDA against r²SCAN+rVV10": {"on_each_member's_sign": {"agree": 3, "disagree": 0}, "on_each_pair's_order": {"agree": 0, "disagree": 0, "too_close_to_tell": 3}, "mean_difference": -0.4, "mean_absolute_difference_as_percent_of_the_mean_size": 2.9, "mean_absolute_difference_in_changes_between_members_as_percent_of_their_mean_size": null}}}, {"quantity": "the gap, in eV", "methods_and_checks": ["DFT in VASP at 0 K, in small ordered cells, from structures that the learned potential PET-MAD proposed. Each functional has its own relaxations, but for the hybrids and any G₀W₀, which are on the r²SCAN+rVV10 structures. Of the checks against measurements that bear on such cells, HSE06 passed 1 and missed none, as the members' records say. A doped cell is one arrangement in one shape of cell, either of which can decide the sign of a change."], "members": [{"member": "−2%", "note": "Its own record lists a doubt.", "r²SCAN+rVV10": 3.06, "PBEsol": 2.6, "LDA": 2.62, "HSE06": 4.32, "dielectric-dependent hybrid": 4.53}, {"member": "0%", "note": "Its own record lists a doubt.", "r²SCAN+rVV10": 3.07, "PBEsol": 2.65, "LDA": 2.65, "HSE06": 4.32, "dielectric-dependent hybrid": 4.54}, {"member": "+2%", "note": "Its own record lists a doubt.", "r²SCAN+rVV10": 2.96, "PBEsol": 2.61, "LDA": 2.59, "HSE06": 4.21, "dielectric-dependent hybrid": 4.42}], "agreement": {"margin": 0.02, "all methods": {"on_each_member's_sign": {"agree": 3, "disagree": 0}, "on_each_pair's_order": {"agree": 1, "disagree": 0, "too_close_to_tell": 2}}, "PBEsol against r²SCAN+rVV10": {"on_each_member's_sign": {"agree": 3, "disagree": 0}, "on_each_pair's_order": {"agree": 1, "disagree": 0, "too_close_to_tell": 2}, "mean_difference": -0.41, "mean_absolute_difference_as_percent_of_the_mean_size": 13.5, "mean_absolute_difference_in_changes_between_members_as_percent_of_their_mean_size": 100.0}, "LDA against r²SCAN+rVV10": {"on_each_member's_sign": {"agree": 3, "disagree": 0}, "on_each_pair's_order": {"agree": 2, "disagree": 0, "too_close_to_tell": 1}, "mean_difference": -0.41, "mean_absolute_difference_as_percent_of_the_mean_size": 13.5, "mean_absolute_difference_in_changes_between_members_as_percent_of_their_mean_size": 63.6}, "HSE06 against r²SCAN+rVV10": {"on_each_member's_sign": {"agree": 3, "disagree": 0}, "on_each_pair's_order": {"agree": 2, "disagree": 0, "too_close_to_tell": 1}, "mean_difference": 1.25, "mean_absolute_difference_as_percent_of_the_mean_size": 41.4, "mean_absolute_difference_in_changes_between_members_as_percent_of_their_mean_size": 9.1}, "dielectric-dependent hybrid against r²SCAN+rVV10": {"on_each_member's_sign": {"agree": 3, "disagree": 0}, "on_each_pair's_order": {"agree": 2, "disagree": 0, "too_close_to_tell": 1}, "mean_difference": 1.47, "mean_absolute_difference_as_percent_of_the_mean_size": 48.4, "mean_absolute_difference_in_changes_between_members_as_percent_of_their_mean_size": 9.1}}}]}